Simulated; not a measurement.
{"formula": "Sc2IrPd3Sn4", "space_group": "P-4m2", "property": "electric field gradients and quadrupole couplings", "method": {"name": "r²SCAN", "program": "our DFT code", "known_error": "These runs use's own PAW data, which differ from the ground state's."}, "notes": ["The gradients are for atoms at rest. Vzz is the tensor's principal value of largest size. A coupling is the size of eQVzz/h, for the isotope's tabulated quadrupole moment Q (Stone, IAEA, INDC(NDS)-0833, 2021). A site's number counts its element's sites in the structure's order.", "Spin–orbit coupling is left out, which can move the gradients at and beside Ir and Sn. In our tests it moved some heavy elements' by next to nothing, and Bi's in Bi₂Se₃ by over half."], "caution": "Some of these results are doubtful; see the notes after them.", "values": {"sites": {"Sc": {"Vzz_1e21_V_per_m2": 1.29, "asymmetry": 0.25, "isotope": "45Sc", "quadrupole_coupling_size_MHz": 6.84, "highest_NQR_line_MHz": 1.46}, "Pd1": {"Vzz_1e21_V_per_m2": -0.18, "asymmetry": 0.0, "isotope": "105Pd", "quadrupole_coupling_size_MHz": 2.84, "highest_NQR_line_MHz": 0.852}, "Pd2": {"Vzz_1e21_V_per_m2": -4.17, "asymmetry": 0.08, "isotope": "105Pd", "quadrupole_coupling_size_MHz": 66.6, "highest_NQR_line_MHz": 20.0}, "Ir": {"Vzz_1e21_V_per_m2": -12.4, "asymmetry": 0.0, "Vzz_axis": "along c", "isotope": "191Ir", "quadrupole_coupling_size_MHz": 245, "highest_NQR_line_MHz": 123}, "Sn1": {"Vzz_1e21_V_per_m2": -6.93, "asymmetry": 0.0}, "Sn2": {"Vzz_1e21_V_per_m2": -6.47, "asymmetry": 0.0}, "Sn3": {"Vzz_1e21_V_per_m2": 7.33, "asymmetry": 0.84}}}, "structure": {"cell": {"a": 4.232, "c": 11.572}, "sites": [["Sc", "2g", 0, 0.5, 0.2029], ["Pd", "1a", 0, 0, 0], ["Pd", "2g", 0, 0.5, 0.6425], ["Ir", "1b", 0.5, 0.5, 0], ["Sn", "1c", 0.5, 0.5, 0.5], ["Sn", "1d", 0, 0, 0.5], ["Sn", "2g", 0, 0.5, 0.8616]], "relaxed_in": "r²SCAN", "starting_structure": "a guess, made by putting other elements into a known structure and scaling its cell"}, "ground_state": {"method": "r²SCAN", "program": "our DFT code", "energy_above_hull_meV_per_atom": 240, "magnetic_order": "none"}, "notes_on_the_results": {"notes": ["By Löwdin's projections in our DFT code, Ir's d orbitals hold 8.19 electrons, and dxy + dx²−y² − (dxz + dyz)/2 − dz² is −0.02, with z along the axis of Vzz. These counts move charge from anions to cations, so they compare only between sites with like neighbours, and to about 0.03 electron. A positive imbalance makes Vzz more positive, but uneven p orbitals, which aren't counted, often outweigh it.", "The gradient at Pd1 and Pd2 is what is left of large parts that cancel. In our repeats of gradients over 0.3 × 10²¹ V/m² that passed our other checks, our DFT code's and VASP's sizes differed by over a quarter at 3 of 36 sites of Pd.", "The gradient at Ir is less sure than the known error says.", "At Sc, Pd1, Pd2, Sn1, Sn2 and Sn3, a coarser mesh of k-points may change the gradient by up to a quarter, or by 0.04 × 10²¹ V/m² where it is small.", "Where the asymmetry is near 1, Vzz's sign and axis say little.", "The remaining notes are on the crystal's structure and ground state.", "The crystal's relaxation moved far from the starting structure."]}, "run_times": {"this_property": ["Our DFT code, r²SCAN single point with electric field gradients (10 atoms, 1,960 k-points): 4.1 min on 4 vCPUs (Intel Xeon).", "Our DFT code, r²SCAN single point with electric field gradients on a coarser k-mesh as a check (10 atoms, 968 k-points): 80 s on 4 vCPUs (Intel Xeon).", "Our DFT code, r²SCAN single point (10 atoms, 432 k-points): 48 s on 4 vCPUs (Intel Xeon).", "Together these used 25 vCPU-minutes."]}}